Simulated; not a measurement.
{"formula": "CsAgV2Cl8", "space_group": "P-3", "property": "electric field gradients and quadrupole couplings", "method": {"name": "r²SCAN+U+rVV10 (U = 1 eV on V)", "program": "dft", "known_error": "In our tests on 74 crystals, none a known magnet or with a U, 83 quadrupole couplings lay typically 10% from the measured ones, but small ones can be far off, and in four salts with nearly degenerate d orbitals Fe's Mössbauer splittings were mostly 1.6 to 3 times too large."}, "notes": ["The gradients are for atoms at rest. Vzz is the tensor's principal value of largest size. A coupling is the size of eQVzz/h, for the isotope's tabulated quadrupole moment Q (Stone, IAEA, INDC(NDS)-0833, 2021). A site's number counts its element's sites in the structure's order.", "The gradients are those of the magnetic state, whose order, uneven filling of the orbitals or slight distortion can give a site a gradient or an asymmetry that the structure's symmetry forbids. Where it makes a site's atoms differ, the largest is given. An NQR line leaves out the hyperfine field of that order, which would split it.", "The remaining notes are on the crystal's structure and ground state.", "In our tests on five chlorides and bromides, the gap in r²SCAN with a U was up to 1.5 eV too narrow.", "r²SCAN+U+rVV10 can choose the wrong magnetic order, or give one to a crystal that really has none."], "caution": "The crystal's structure or ground state is in some doubt; see the notes after the results.", "values": {"sites": {"Cs": {"Vzz_1e21_V_per_m2": 0.34, "asymmetry": 0.0, "isotope": "133Cs", "quadrupole_coupling_size_MHz": 0.029, "highest_NQR_line_MHz": 0.006}, "Ag": {"Vzz_1e21_V_per_m2": -0.65, "asymmetry": 0.0}, "V": {"Vzz_1e21_V_per_m2": -0.112, "asymmetry": 0.0, "isotope": "51V", "quadrupole_coupling_size_MHz": 0.141, "highest_NQR_line_MHz": 0.03}, "Cl1": {"Vzz_1e21_V_per_m2": 8.46, "asymmetry": 0.0, "Vzz_axis": "along c (towards a neighbouring V)", "isotope": "35Cl", "quadrupole_coupling_size_MHz": 16.7, "highest_NQR_line_MHz": 8.36}, "Cl2": {"Vzz_1e21_V_per_m2": 8.65, "asymmetry": 0.37, "Vzz_axis": "at 12° to its shortest bond (to V)", "isotope": "35Cl", "quadrupole_coupling_size_MHz": 17.1, "highest_NQR_line_MHz": 8.74}}}, "structure": {"cell": {"a": 6.446, "c": 9.212}, "sites": [["Cs", "1a", 0, 0, 0], ["Ag", "1b", 0, 0, 0.5], ["V", "2d", "1/3", "2/3", 0.2575], ["Cl", "2d", "1/3", "2/3", 0.0153], ["Cl", "6g", -0.0036, 0.3351, 0.3246]], "relaxed_in": "r²SCAN+U+rVV10 (U = 1 eV on V)", "starting_structure": "a calculated one from the Alexandria database"}, "ground_state": {"method": "r²SCAN+U+rVV10", "program": "dft", "energy_above_hull_meV_per_atom": 89, "magnetic_order": "ferromagnetic", "kind_of_order_is_decided_in_this_method": false}, "notes_on_the_results": {"notes": ["By Löwdin's projections, Cl1's p orbital along the axis of Vzz holds 1.70 electrons, and the two across it 1.86 each on average; Cl2's p orbital along the axis of Vzz holds 1.71 electrons, and the two across it 1.88 each on average. These counts move charge from anions to cations, so they compare only between sites with like neighbours, and to about 0.03 electron. In our tests an imbalance of under 0.2 electron followed the gradient poorly.", "The remaining notes are on the crystal's structure and ground state.", "The magnetic order is undecided, since the lowest states are too close to rank with confidence.", "The gap depends on the order: in r²SCAN+U+rVV10 and on the same k-points, another state, with opposed spins and no net moment, has a gap that is 0.17 eV wider.", "The electrons with a U may settle in several states, and this is the lowest that a search found in this cell."]}, "run_times": {"this_property": ["r²SCAN+U+rVV10 single point with electric field gradients (12 atoms, 150 k-points, spin-polarised): 26 s on 16 vCPUs (Intel Xeon).", "r²SCAN+U+rVV10 single point (12 atoms, 150 k-points, spin-polarised): 44 s on 16 vCPUs (Intel Xeon).", "Together these used 19 vCPU-minutes."]}}